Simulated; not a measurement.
{"film": "amorphous In–Al–Zn oxide (In:Al:Zn = 3:1:2)", "defect": "an oxygen vacancy", "series": "Oxygen vacancies in amorphous In–Al–Zn oxide (In:Al:Zn = 3:1:2), from site to site", "method": "Plane-wave PAW DFT in our DFT code, at the one k-point (¼, ¼, ¼) and at the film's own fixed lattice. r²SCAN found the structures, with the middle of a smooth cutoff at 330 eV in the searches and then at 540 eV. HSE06, DD-PBE0 and HISS are single points at those structures, at 510 eV. DD-PBE0 has 1/ε∞ = 0.274 of exact exchange, by the film's calculated ε∞, and HISS is a double range-separated hybrid. An even number of electrons was relaxed without spin, and then tested for a lower magnetic state in r²SCAN, but in the hybrids only at saddles with a narrow gap. \"HSE06, relaxed\" is no single point, but has each structure converged again in HSE06. At each charge DFT relaxed starting structures about the site, and for a full shell that stayed there a learned potential proposed more. The lowest form at the site was taken, which needn't be the lowest in the cell. Where hops were searched, it then settled, step by step, into any lower minimum that it reaches with its electrons kept, either over less than 0.2 eV or, if that minimum is no hop away, by a way no higher than its lowest hop. Values are for the settled form unless they say otherwise. A vacancy lies at that O site of the perfect film which is left over when all O are matched to those by the least movement, so it can move while trapped electrons stay on some of the same metals. An ionised one often settles at another site, and its main level then includes that move. Annealing, which wasn't done, would let an ionised one find lower sites and the glass close up further about it, and so raise its levels. Where no other start held two electrons, some moved metals or an O by 1 to 3 Å to make room for them, and how fast such a form arises is unknown. A formation energy has the Fermi level at the conduction edge, counts O from ½O₂ and H from ½H₂ at rest, and has Kumagai and Oba's correction for a charge's images. A level (q/q′) is the Fermi level at which those charges tie. Levels are counted from the same method's conduction edge in the perfect cell, with its atoms at rest, so a negative one is in the gap and a positive one in the band. That edge is at Γ, from a 2×2×2 mesh. Electrons that spread over more than a quarter of the atoms are the band's, and give no value. Atoms' shares and charges, lengths and harmonic wavenumbers are r²SCAN's. A free energy adds the ideal gas and three modes for each atom that comes or goes, and no other change in the film's vibrations or edges. To see whether the glass itself had relaxed, each full shell's form was undone, with any missing O put back in the best of up to 25 holes. A form one hop away wasn't, and may include such a gain. It's the end of one of the lowest few hops, and others may end lower. A metal counts as bonded to O and to H within 2.65 and 2.45 Å for In, 2.35 and 2.2 Å for Al and 2.5 and 2.25 Å for Zn. A bond to O is broken or made if it passes that by 0.15 Å on both sides. Coordinates are in Å from the O, the vacant site, the H or the middle of two H.", "film's_making": "The film is modelled by 6 cubic and periodic cells of 154 atoms, with no surface and no hydrogen of their own. They're fully oxidised (In at +3, Al at +3, Zn at +2), so no cation dopes them, and they have no carriers. A learned potential cooled each from a melt, at 30 K/ps from 1,900 to 700 K, at no pressure. Its cations began mixed at random, and cells so small can't show whether they would separate. r²SCAN relaxed the cells to zero pressure, though a cube keeps a shear stress, mostly of 1 to 2 GPa, and aged them: it put a vacancy (neutral, and +2) or a proton at each O, or a hydride beside each metal atom, relaxed, undid that and relaxed again, and kept forms that were over 0.04 eV lower with no O–O or metal–metal bond. A wider search can still find lower ones. A sputtered or ALD film isn't made so, and its structure may differ.", "known_errors": "A random sample of defects was repeated, across some tens of amorphous oxides of In or Sn with various other cations. At the same structures, 34 r²SCAN levels differed in VASP by 0.03 eV, and 70 formation energies by 0.05 (root mean squares; 2 and 4% of the gap). From each method's conduction edge, 136 levels lay on average 0.53 eV higher in r²SCAN than in the RPA with G₀W₀'s edge, and 0.38 higher in HSE06 (20 and 14% of G₀W₀'s gap). DD-PBE0's and HISS's differed from the RPA's by 2 and 4% of it (root mean squares), though their gaps are 19 and 23% wider. None of those was a one-electron level, or that of a hydroxyl's own search. The following tests are of the same methods in amorphous In–Ga–Zn oxides, and not in this film. At 34 sites r²SCAN's search was repeated with twice the effort and another seed. Of their 60 forms, 49 kept their energy within 0.05 eV. Seven came out lower, by up to 0.4 eV (about 30% of r²SCAN's gap), and four higher, by up to 0.75. Forms in five compositions were relaxed again in cells eight times as large, in r²SCAN at the lower cutoff and with no new search. Some bare vacancies then gave their electrons to the band, and fell by 0.4 to 1.5 eV (30% of r²SCAN's gap or more), so the small cell can hold forms that a film wouldn't. They were all three neutral ones whose filled level lay within 0.3 eV of the conduction edge, three of 13 from there to 0.7, and seven of nine at +1 within 0.6, but none of 13 deeper forms. With electrons kept at the defect, 39 levels moved by 0.05 eV (root mean square; 4% of that gap), and 81 formation energies by 0.06, but 20 others, in which more than five atoms move over 0.5 Å, by 0.18 (15%). Where the ionised vacancy barely stays at its site, how far it settles depends on the search. ", "lab_check": "Nothing that this method gives for defects in this film has been checked against measurements. Against six measured amorphous oxides with Sn or Mg, HSE06's gaps were on average 31% too narrow, and HISS's and DD-PBE0's 12 and 15% off (root mean squares). What follows is of the same method in oxides of In, Ga and Zn alone. We found no measured thermodynamic level or formation energy of this defect in an amorphous film, so those and their trends with composition are unchecked. In crystalline ZnO, each method makes the vacancy deep, with no stable +1 charge, as is observed. Its filled level's depth there was 32% (1.0 eV) less than its absorption peak's energy in HSE06, which misses our bar of 0.8 eV, and 9 to 11% less in DD-PBE0 and HISS. With no bar set, 53 neutral vacancies' filled levels in amorphous InGaZnO₄ were compared with the mean optical depths of states in two sorts of transistor, which were put down to vacancies only by comparison with DFT. On average HSE06's were 17 and 31% too shallow, DD-PBE0's 36 and 13% too deep, and HISS's within 15%. HSE06's gap of amorphous InGaZnO₄ is 21% under measured ones, and DD-PBE0's and HISS's are 8 to 9% over.", "cell": {"atoms": "In33 Al11 Zn22 O88", "side_Å": 12.46, "film's_density_g/cm³": 5.88}, "site": "cell 4, site 131 (InZn3), an O that was chosen at random, apart from its cell's others", "that_O_in_the_perfect_film": {"its_metals_(and_how_many_O_each_has)": "Zn at 1.94 Å (4 O), In at 2.06 Å (5 O), Zn at 2.06 Å (5 O), Zn at 2.16 Å (4 O)", "Bader_charge_e": -1.29, "electron's_potential_energy_over_the_mean_at_O_eV": 0.34, "atoms_within_3.5_Å_xyz": "O 0.00 0.00 0.00; Zn -0.52 1.67 -0.85; In -0.91 -0.94 1.60; Zn 1.70 -0.06 -1.16; Zn -0.75 -1.57 -1.28; O 0.68 1.32 -2.34; O 1.01 -1.95 -1.69; O -2.10 -2.06 0.04; O -0.66 0.92 2.84; O -2.83 0.93 0.89; O 2.78 1.49 -0.16; O 0.12 3.22 0.13; O -1.78 -0.61 -2.64; Zn -0.14 2.62 1.91; O 0.31 -2.40 2.38; O 2.93 -1.42 1.08"}, "cell's_gap_eV": {"r²SCAN": 1.28, "HSE06": 2.36, "DD-PBE0": 3.29, "HISS": 3.26, "HSE06, relaxed": 2.42}, "calculated_static_permittivity_in_the_correction": 13.8, "charges": [{"charge": "+2", "starting_structures": "28", "film's_change": {"furthest_move": "O by 1.21 Å", "move_over_0.5_Å": "8 O, 2 Zn and 1 Al", "bonds_broken": "3 In–O, 1 Al–O and 1 Zn–O", "bonds_made": "3 In–O and 3 Zn–O"}, "atoms_within_3.5_Å_xyz": "O 0.76 -1.49 -0.61; Zn -0.83 1.59 -0.68; In -0.79 -1.30 1.27; O -1.92 0.44 0.54; Zn 1.74 0.10 -1.14; O 0.47 1.29 -2.08; Zn -0.78 -2.23 -1.84; O -1.93 -2.41 -0.15; O 2.76 1.40 -0.06; O 0.06 3.11 0.17; O -0.50 0.97 2.94; O -1.88 -0.69 -2.50; Zn -0.14 2.64 1.99; Zn -0.25 0.20 -3.48; In -3.35 -0.76 -0.64", "formation_energy_eV": {"r²SCAN": 2.82, "HSE06": 2.85, "DD-PBE0": 3.65, "HISS": 3.75, "HSE06, relaxed": 2.88}, "of_which_the_images'_correction_in_r²SCAN_eV": 0.48, "a_lower_form_one_hop_away": {"hop": "the vacancy moves", "barrier_in_r²SCAN_eV": 0.62, "formation_energy_eV": {"r²SCAN": 2.56, "HSE06": 2.72, "DD-PBE0": 3.54, "HISS": 3.77}}}, {"charge": "+1", "starting_structures": "3, of which 1 gave electrons to the conduction band", "trapped_electrons": {"of_the_highest_filled_level": "In with 4 O has 21% (and gains 0.35 e), Zn with 4 O has 5% (and gains 0.07 e)", "closest_of_those_metals": "In–Zn at 3.47 Å, against 3.59 in the perfect film"}, "film's_change": {"furthest_move": "O by 0.87 Å", "move_over_0.5_Å": "5 O and 1 Zn", "bonds_broken": "1 In–O and 1 Al–O", "bonds_made": "2 In–O and 3 Zn–O"}, "trapped_electrons'_Kohn–Sham_level_eV": {"r²SCAN": -0.2, "HSE06": -0.52, "DD-PBE0": -1.27, "HISS": -0.85, "HSE06, relaxed": -0.71}, "formation_energy_eV": {"r²SCAN": 3.09, "HSE06": 3.08, "DD-PBE0": 3.53, "HISS": 3.85, "HSE06, relaxed": 3.11}, "of_which_the_images'_correction_in_r²SCAN_eV": 0.16}, {"charge": "0", "starting_structures": "31", "trapped_electrons": {"of_the_highest_filled_level": "In with 4 O has 24% (and gains 0.71 e), Zn with 4 O has 8% (and gains 0.16 e)", "closest_of_those_metals": "In–Zn at 3.20 Å, against 3.59 in the perfect film"}, "film's_change": {"furthest_move": "O by 0.82 Å", "move_over_0.5_Å": "4 O and 1 Zn", "bonds_broken": "1 In–O and 1 Al–O", "bonds_made": "2 In–O and 2 Zn–O"}, "atoms_within_3.5_Å_xyz": "Zn -0.82 1.50 -0.61; In -0.68 -0.98 1.42; Zn 1.73 0.02 -1.17; O 1.00 -1.77 -1.26; O 0.46 1.27 -2.06; Zn -0.82 -1.99 -1.63; O -2.61 1.01 0.70; O -1.98 -2.21 -0.03; O 2.73 1.39 -0.11; O 0.04 3.11 0.16; O -1.91 -0.60 -2.49; O -0.60 0.99 2.99; Zn -0.19 2.60 1.97", "trapped_electrons'_Kohn–Sham_level_eV": {"r²SCAN": -0.11, "HSE06": -0.45, "DD-PBE0": -1.18, "HISS": -0.7, "HSE06, relaxed": -0.73}, "formation_energy_eV": {"r²SCAN": 3.2, "HSE06": 3.0, "DD-PBE0": 3.08, "HISS": 3.53, "HSE06, relaxed": 2.99}}], "level_(+2/0)_from_the_conduction_edge_eV": {"r²SCAN": 0.19, "HSE06": 0.07, "DD-PBE0": -0.29, "HISS": -0.11, "HSE06, relaxed": 0.05}, "that_level_with_the_lower_forms_one_hop_away_eV": {"r²SCAN": 0.32, "HSE06": 0.14, "DD-PBE0": -0.23, "HISS": -0.12}, "stable_charge_at_the_conduction_edge,_before_any_hop": {"r²SCAN": "+2", "HSE06": "+2", "DD-PBE0": "0", "HISS": "0", "HSE06, relaxed": "+2"}, "those_methods_agree_on_it": false, "levels_with_every_charge_at_the_chosen_site_eV": {"(+2/+1)": {"r²SCAN": 0.26, "HSE06": 0.22, "DD-PBE0": -0.13, "HISS": 0.09, "HSE06, relaxed": 0.23}, "(+1/0)": {"r²SCAN": 0.12, "HSE06": -0.07, "DD-PBE0": -0.44, "HISS": -0.32, "HSE06, relaxed": -0.12}}, "correlation_energy_U_there,_the_second_electron's_level_less_the_first's_eV": {"r²SCAN": -0.15, "HSE06": -0.3, "DD-PBE0": -0.32, "HISS": -0.41, "HSE06, relaxed": -0.35}, "notes": ["At charge +1, in r²SCAN and HSE06, the highest filled level lies over the conduction edge or within 0.6 eV of it, so in a larger cell the band may take its electrons.", "At charge 0, in r²SCAN, the highest filled level lies over the conduction edge or within 0.3 eV of it, so in a larger cell the band may take its electrons.", "At charge 0, r²SCAN's search found a way under 0.2 eV high on which it gives electrons to the conduction band."], "note_on_the_runs": "A run of rough relaxations has up to four, with the time of all and the steps of the longest.", "run_times": ["rough r²SCAN relaxations of a search, in our DFT code, 33 runs (153 to 154 atoms): 107 to 1,786 s each on 4 vCPUs (AMD EPYC, Intel Xeon).", "relaxations with a learned potential, and not DFT, 2 runs (153 atoms): 5 to 6 s each on one shared H100.", "r²SCAN relaxation and single point, in our DFT code, 6 runs (153 to 154 atoms): 142 to 470 s each on 8 vCPUs (AMD EPYC, AMD EPYC 9755, Intel Xeon).", "single points in HSE06, DD-PBE0, HISS, with the search for lower states, in our DFT code, 2 runs (153 atoms): 1,050 to 1,205 s each on 16 vCPUs (AMD EPYC 9755, Intel Xeon).", "HSE06 relaxation and single point, in our DFT code (153 atoms): 463 s on 16 vCPUs (AMD EPYC 9755).", "single points in HSE06, DD-PBE0, HISS, with the search for lower states, in our DFT code, 2 runs (153 to 154 atoms): 37 to 64 s each on one H100.", "HSE06 relaxation and single point, in our DFT code, 3 runs (153 to 154 atoms): 19 to 41 s each on one H100.", "the molecule O₂ in each method, in our DFT code (2 atoms): 195 s on 8 vCPUs (AMD EPYC).", "r²SCAN force constants by finite differences, in our DFT code (154 atoms): 238 s on 8 vCPUs (AMD EPYC 9755).", "single points in r²SCAN, HSE06, DD-PBE0, HISS, with the search for lower states, in our DFT code (154 atoms): 97 s on one H100.", "single points in HSE06, with the search for lower states, in our DFT code (154 atoms): 32 s on one H100."]}